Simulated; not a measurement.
{"formula": "SrCaIr4", "space_group": "F-43m", "property": "optical response and colour of a metal", "method": {"name": "r²SCAN", "program": "dft", "known_error": "In our tests on 21 metals, its reflectance near 633 nm missed the measured one by 4 percentage points in the median, but by 19 to 28 in copper, TiN and AuAl₂, and in an earlier test by 38 in VN."}, "notes": ["The spectrum is that of independent particles, without local fields or spin–orbit coupling. The free electrons' damping isn't calculated, but taken as 0.1 eV. The transitions between bands are smeared by 0.1 eV, and their lifetimes, which would smooth peaks and dips, are left out.", "A reflectance is a flat surface's at normal incidence, and the colour is that of its mirror reflection in daylight. They and ε are means over polarisations. The film is free-standing and has that mean ε, and the sunlight is AM1.5G. The sphere is far smaller than the wavelength, and a value for a range is a mean over photon energy.", "These are the figures of the magnetic order that is given, and can change much with that order. The plasma energy and colour can be far off if the moments are false.", "The lowest plasmon is taken as the first energy at which ε₁ rises through zero with an ε₂ under 2, or under 5 if that zero is sharp. The strongest peak of energy loss can lie far higher."], "caution": "The crystal's structure or ground state is in some doubt; see the notes after the results.", "values": {"unscreened_plasma_energy_of_free_electrons_eV": 3.73, "lowest_plasmon_eV": 7.09, "interband_onset_eV": null, "reflectance_percent": {"450 nm": 69, "550 nm": 73, "633 nm": 70, "650 nm": 71}, "permittivity_at_633_nm": {"ε1": -15, "ε2": 36}, "interband_ε2": {"0.5 eV": 50, "0.75 eV": 46, "1 eV": 35, "1.25 eV": 48, "1.5 eV": 66, "2 eV": 35, "3 eV": 12, "5 eV": 5.7}, "plasmonic_quality_−ε1/ε2_at_633_nm": 0.41, "colour_CIELAB": {"L*": 88, "a*": -1, "b*": 3, "C*": 3}, "sunlight_absorbed_by_an_opaque_piece_percent": 32, "daylight_through_a_10_nm_film_percent": 14, "absorption_of_a_small_sphere_in_water_um2_per_um3": {"400 to 700 nm": 11, "700 to 1350 nm": 2.3}, "mean_interband_ε2_from_800_to_2500_nm": 48}, "structure": {"cell": {"a": 7.618}, "sites": [["Sr", "4a", 0, 0, 0], ["Ca", "4c", 0.25, 0.25, 0.25], ["Ir", "16e", 0.6248, 0.6248, 0.6248]], "relaxed_in": "r²SCAN", "starting_structure": "a calculated one from the Alexandria database"}, "ground_state": {"method": "r²SCAN", "program": "dft", "energy_above_hull_meV_per_atom": 48, "magnetic_order": "ferromagnetic"}, "notes_on_the_results": {"notes": ["The mean ε₁ first rises through zero at 0.58 eV, but with an ε₂ of 56 that is too damped to count as a plasmon. The lowest zero that is sharp, or has little loss, is the plasmon at 7.09 eV.", "Up to 8 eV, the mean ε₂ of the transitions between bands has local peaks of 67 at 1.5 eV and 7.7 at 4.5 eV. It is already over 1 at 0.3 eV, the lowest energy that is looked at, so no onset is given. A clear window, in which it stays under 1 just above the plasmon, is looked for only where the plasmon lies under 5 eV.", "The absorption of a small sphere of it in water has no strong, clear peak between 0.5 and 5 eV, but rises to 94 μm² per μm³ by 5 eV. The sphere's plasmon needs ε₁ near −3.5 and a small ε₂.", "The remaining notes are on the crystal's structure and ground state.", "DFT often gives a metal weak moments that the real one lacks, so this one's may not be real.", "Spin–orbit coupling takes the ground state's density of states at the Fermi level from 0.61 to 0.91 per eV per atom. So large a change may come from a sharp peak, and is then unreliable.", "Spin–orbit coupling takes the ground state's largest spin moment from 0.24 to 0.13 μB."]}, "run_times": {"this_property": ["r²SCAN single point with independent-particle optics (6 atoms, 9×9×9 k-mesh, 109 bands, k·p interpolation between the k-points, spin-polarised): 90 s on 4 vCPUs (AMD EPYC)."]}}